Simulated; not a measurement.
{"series": "Capture at the (+4/+3) level of interstitials in monoclinic HfO₂", "what_changes": "the atom that is put in", "about": "These values are gathered from the members' own records, and the series may have further members that aren't given here. A pair of members is compared in the methods that have both. The methods disagree on it if two put it in opposite orders, each by more than any stated margin, and it's otherwise too close to tell if one is within that margin. Signs are counted likewise. A percentage is null where the mean size is within the margin. Agreement between methods doesn't show that they're right.", "quantities": [{"quantity": "the level above the valence band, in eV", "methods_and_checks": ["DFT, in supercells of 120 to 224 sites, with the screened hybrid HSE06, r²SCAN with 1/ε∞ of exact exchange (DD-r²SCAN), the middle-range hybrid HISS and plain r²SCAN. Each has its own band edges and its own curves, along the line between the two charges' minima. A small v is a vacancy. HSE06's levels passed their lab check, missing 55 measured ones, mostly in Si, Ge and GaN, by 0.13 eV on average (10% of the gap), while HISS's and r²SCAN's failed it. HSE06's differences within a host missed by 0.14 eV, nearly their own mean size, its only three in oxides were about 0.4 eV too shallow, and no gate oxide or silicon nitride was checked."], "members": [{"member": "Ti_i", "HSE06": 2.19, "DD-r²SCAN": 2.53, "r²SCAN": 1.63}, {"member": "Mo_i", "note": "Its own record has further notes.", "HSE06": 1.92, "DD-r²SCAN": 2.43, "HISS": 2.44, "r²SCAN": 1.29}, {"member": "Ru_i", "note": "Its own record has further notes.", "HSE06": 0.94, "DD-r²SCAN": 1.38, "HISS": 1.3, "r²SCAN": 0.41}, {"member": "Rh_i", "note": "Its own record has further notes. It's outside the gap in r²SCAN.", "HSE06": 0.2, "DD-r²SCAN": 0.58, "HISS": 0.48, "r²SCAN": -0.2}, {"member": "Hf_i", "note": "Its own record has further notes.", "HSE06": 3.26, "DD-r²SCAN": 3.69, "HISS": 3.85, "r²SCAN": 2.49}, {"member": "Ta_i", "note": "Its own record has further notes.", "HSE06": 3.08, "DD-r²SCAN": 3.61, "HISS": 3.71, "r²SCAN": 2.35}, {"member": "W_i", "note": "Its own record has further notes.", "HSE06": 2.37, "DD-r²SCAN": 2.74, "HISS": 2.89, "r²SCAN": 1.63}, {"member": "Ir_i", "note": "Its own record has further notes. Its +4 is a form that was reached from a neighbouring charge, 0.15 eV (3% of the gap) under the search's, and other members may have such a form uncounted.", "HSE06": 0.79, "DD-r²SCAN": 1.2, "HISS": 1.21, "r²SCAN": 0.25}]}, {"quantity": "the mean of the two charges' relaxation energies, in eV", "methods_and_checks": ["DFT, in supercells of 120 to 224 sites, with the screened hybrid HSE06, r²SCAN with 1/ε∞ of exact exchange (DD-r²SCAN), the middle-range hybrid HISS and plain r²SCAN. Each has its own band edges and its own curves, along the line between the two charges' minima. A small v is a vacancy. These missed their lab check: 20 in HSE06, mostly in GaN, were too large by 0.17 eV on average (53% of their mean), as an offset and not a factor, though changes within a host were good to 28%."], "members": [{"member": "Ti_i", "HSE06": 1.34, "DD-r²SCAN": 1.41, "HISS": 1.5, "r²SCAN": 1.19}, {"member": "Mo_i", "note": "Its own record has further notes.", "HSE06": 0.84, "HISS": 0.92, "r²SCAN": 0.78}, {"member": "Ru_i", "note": "Its own record has further notes.", "HSE06": 0.94, "DD-r²SCAN": 0.97, "HISS": 1.02, "r²SCAN": 0.85}, {"member": "Rh_i", "note": "Its own record has further notes. r²SCAN's rests on an extended curve.", "HSE06": 0.8, "HISS": 0.89, "r²SCAN": 0.65}, {"member": "Hf_i", "note": "Its own record has further notes.", "HSE06": 0.84, "DD-r²SCAN": 0.89, "HISS": 0.9, "r²SCAN": 0.8}, {"member": "Ta_i", "note": "Its own record has further notes.", "HSE06": 0.78, "DD-r²SCAN": 0.8}, {"member": "W_i", "note": "Its own record has further notes.", "DD-r²SCAN": 1.02}, {"member": "Ir_i", "note": "Its own record has further notes. Its +4 is a form that was reached from a neighbouring charge, 0.15 eV (3% of the gap) under the search's, and other members may have such a form uncounted.", "HSE06": 0.85, "r²SCAN": 0.75}]}, {"quantity": "the classical barrier to capturing an electron, in eV, where the level is in the gap and the curves give one under 2.5", "methods_and_checks": ["DFT, in supercells of 120 to 224 sites, with the screened hybrid HSE06, r²SCAN with 1/ε∞ of exact exchange (DD-r²SCAN), the middle-range hybrid HISS and plain r²SCAN. Each has its own band edges and its own curves, along the line between the two charges' minima. A small v is a vacancy. These missed their lab check: half of 16 in HSE06 were 0.12 to 2.3 eV where the measured activation energy is under 0.09, so a high one doesn't show that the real capture is slow."], "members": [{"member": "Ti_i", "note": "HSE06's and r²SCAN's rest on an extended curve."}, {"member": "Mo_i", "note": "Its own record has further notes. HSE06's is over 2.5."}, {"member": "Ru_i", "note": "Its own record has further notes. HSE06's is over 2.5."}, {"member": "Rh_i", "note": "Its own record has further notes. HSE06's is over 2.5."}, {"member": "Hf_i", "note": "Its own record has further notes. HSE06's, DD-r²SCAN's and r²SCAN's rest on an extended curve."}, {"member": "Ta_i", "note": "Its own record has further notes."}, {"member": "W_i", "note": "Its own record has further notes. r²SCAN's rests on an extended curve."}, {"member": "Ir_i", "note": "Its own record has further notes. Its +4 is a form that was reached from a neighbouring charge, 0.15 eV (3% of the gap) under the search's, and other members may have such a form uncounted. HSE06's is over 2.5."}]}, {"quantity": "the classical barrier to capturing a hole, in eV, where the level is in the gap and the curves give one under 2.5", "methods_and_checks": ["DFT, in supercells of 120 to 224 sites, with the screened hybrid HSE06, r²SCAN with 1/ε∞ of exact exchange (DD-r²SCAN), the middle-range hybrid HISS and plain r²SCAN. Each has its own band edges and its own curves, along the line between the two charges' minima. A small v is a vacancy. These missed their lab check: half of 16 in HSE06 were 0.12 to 2.3 eV where the measured activation energy is under 0.09, so a high one doesn't show that the real capture is slow."], "members": [{"member": "Ti_i", "r²SCAN": 0.04}, {"member": "Mo_i", "note": "Its own record has further notes.", "r²SCAN": 0.09}, {"member": "Ru_i", "note": "Its own record has further notes.", "HSE06": 0.0, "DD-r²SCAN": 0.06, "HISS": 0.03, "r²SCAN": 0.06}, {"member": "Rh_i", "note": "Its own record has further notes.", "DD-r²SCAN": 0.02, "HISS": 0.05}, {"member": "Hf_i", "note": "Its own record has further notes."}, {"member": "Ta_i", "note": "Its own record has further notes."}, {"member": "W_i", "note": "Its own record has further notes."}, {"member": "Ir_i", "note": "Its own record has further notes. Its +4 is a form that was reached from a neighbouring charge, 0.15 eV (3% of the gap) under the search's, and other members may have such a form uncounted.", "HSE06": 0.0, "DD-r²SCAN": 0.03, "HISS": 0.02, "r²SCAN": 0.08}]}]}